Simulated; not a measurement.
{"fragment": "C2H5", "formula": "C2H5", "face": "TaSi₂(10-12)", "about": "Part of a network of reactions for the thermal atomic layer deposition of TaSi2 on itself. The slab was cut from the crystal at rev-vdW-DF2's lattice (a = 4.800, c = 6.586 Å), and is 7.6 Å thick, with its lowest 52% of atoms held and Si outermost. In rev-vdW-DF2 it had the lowest surface energy of 24 endings of 6 low-index faces that aren't polar, each in its smallest cell, at chemical potentials midway between those of the film's equilibria with its two neighbouring solids. In rev-vdW-DF2's tests of this slab with Cl, CO and an adatom, a finer k-mesh than the energies' moved an energy of adsorption by up to 0.009 eV (0.6%), a wider cell (where the site was the same) by 0.01 eV (0.7%), and more held layers by 0.06 eV (3.8%), where the percentages are of those energies' mean size.", "method": "Plane-wave PAW DFT. rev-vdW-DF2 made the structures and vibrations, from starts that learned potentials proposed, and r²SCAN+rVV10, optB88-vdW and RPBE are single points on those structures. optB88-vdW is close kin to rev-vdW-DF2, so their agreement shows little, and RPBE has no dispersion, so it binds large fragments too weakly. A star marks what is adsorbed. Each fragment is alone in its cell on a clean face, where a film that grows is crowded and rough. Energies are electronic, with no zero-point energy unless they say so. The slab is Ta27Si60, with its lowest 45 atoms held, in a cell of 1.53 nm² by 25 Å, with a dipole correction. Its k-mesh is 2×2 shifted for structures and 3×3 shifted for energies, which are extrapolated from a Gaussian smearing of 0.2 eV. Each energy had a search for lower electronic states. rev-vdW-DF2's also tested for a magnet, and the other methods have spin only where it found one. Free molecules and solids were relaxed in rev-vdW-DF2 too, in cells and meshes of their own, and each method has one cutoff for them and the slab. Atoms count as bonded within 1.22 times the sum of their covalent radii plus 0.1 Å, and hollows of different stacking aren't told apart. Wavenumbers are with the slab held still, so by the reduced mass the stretch of a bond to one of its atoms is too low, by up to about half where that atom is much the lighter.", "search": "The learned potential PET-MAD relaxed 40 starts, which were made by docking it at random sites. It then tried 16 changes to the lowest. Another learned potential relaxed 96 more starts. DFT relaxed 5 of the proposed structures.", "known_errors": ["Against 9 binding energies of H, O and small molecules on Ru, Rh and Ir, derived from measurements, the mean absolute error was 0.33 eV (29% of the mean size) in rev-vdW-DF2, 0.49 (43%) in r²SCAN+rVV10, 0.33 (29%) in optB88-vdW and 0.29 (25%) in RPBE. In rev-vdW-DF2, all of them were too strong. RPBE's error is mostly that of NH₃ and two alkanes, which it binds too weakly or not at all. In rev-vdW-DF2, 7 differences between them of over 0.2 eV (0.61 on average) were 25% off, and 100% had the right sign. So rev-vdW-DF2 missed our pass mark (0.2 eV and 25%, with differences under 50% off and 85% right in sign). Trends between faces are barely tested. No measured case had a halogen, a precursor or a large ligand, or was on Mo or a compound.", "A random 75 early fragments were searched again, about three times as hard and from another seed. In rev-vdW-DF2 that found a state over 0.1 eV lower (3% of a mean formation energy) in 6 of them, by at most 0.8 eV. The larger ones among them had had about 50 to 65 starts on PET-MAD, where later ones have 112."], "first_starts_that_became_something_else_on_PET-MAD": {"C2H4* + H*": 1}, "formation_energy_eV": {"reaction": "2 CH4(g) → C2H5* + 1.5 H2(g)", "rev-vdW-DF2": 0.62, "r²SCAN+rVV10": 0.62, "optB88-vdW": 0.63, "RPBE": 1.35, "range": "0.73 eV, 91% of their mean size (0.01 eV without RPBE)", "signs": "agree"}, "in_rev-vdW-DF2": {"bonded": "C to 1 Si and 1 Ta; H to 1 Ta", "bonds_to_the_slab_Å": {"C1–Si(s)": [1.93], "C1–Ta(s)": [2.7], "H2–Ta(s)": [2.13]}, "own_bonds_Å": {"C1–H2": 1.14, "C1–H3": 1.1, "C1–C4": 1.53, "C4–H5": 1.1, "C4–H6": 1.1, "C4–H7": 1.1}, "bader_charge_e": -0.66, "bader_charges_e": {"C1": -0.69, "H2": -0.07, "H3": 0.04, "C4": 0.04, "H5": 0.01, "H6": 0.0, "H7": 0.01}, "work_function_eV": {"clean": 4.94, "with_it": 4.57}, "d_band_centre_of_the_bonded_atoms_when_clean_eV": 0.62, "largest_move_of_a_slab_atom_Å": 0.12, "wavenumbers_cm-1": "85 114 185 241 261 486 609 913 983 988 1167 1223 1361 1401 1436 1441 2488 2936 2957 2999 3011", "poses_and_their_eV_above_it_on_the_structures_mesh": [["C to 1 Si and 1 Ta; H to 1 Ta", 0.0], ["C to 1 Si", 0.03], ["C to 1 Si and 1 Ta; H to 1 Ta", 0.06], ["C to 1 Si", 0.07], ["C to 1 Si and 1 Ta; H to 1 Ta", 0.14]], "structure_Å": "C1 0.00 0.00 1.47; H2 0.96 0.59 1.31; H3 -0.65 0.78 1.89; C4 0.33 -1.09 2.50; H5 -0.60 -1.53 2.90; H6 0.91 -1.91 2.04; H7 0.91 -0.68 3.33; Ta(s) 1.42 0.50 -0.77; Si(s) -0.95 -0.73 -0.04"}, "run_times": ["a search for a fragment's poses with the learned potential PET-MAD (94 atoms): 201 s on 16 vCPUs (Intel Xeon).", "relaxations with a learned potential, and not DFT (94 atoms): 13 s on one shared H100.", "rev-vdW-DF2 relaxation of a slab, 6 runs (87 to 94 atoms): 36 to 231 s each on 16 vCPUs (AMD EPYC).", "rev-vdW-DF2 single point on a slab, with a search for lower electronic states, 4 runs (87 to 94 atoms): 24 to 463 s each on 16 vCPUs (AMD EPYC, Intel Xeon).", "r²SCAN+rVV10 single point on a slab, with a search for lower electronic states, 2 runs (87 to 94 atoms): 135 to 254 s each on 16 vCPUs (AMD EPYC).", "optB88-vdW single point on a slab, with a search for lower electronic states, 2 runs (87 to 94 atoms): 43 to 183 s each on 16 vCPUs (AMD EPYC, Intel Xeon).", "RPBE single point on a slab, with a search for lower electronic states, 2 runs (87 to 94 atoms): 48 to 53 s each on 16 vCPUs (AMD EPYC).", "rev-vdW-DF2 force constants of an adsorbate by finite differences in the DFT code, 2 runs (94 atoms): 1,077 to 2,341 s each on 16 vCPUs (Intel Xeon)."]}